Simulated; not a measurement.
{"formula": "AlSbSe3", "space_group": "Cmc2_1", "property": "one free layer's structure and bands, and the energy to peel it off the crystal", "method": {"name": "r²SCAN+rVV10, with HSE06 for the gap that is marked so", "program": "dft", "known_error": "In our tests its exfoliation energies lay within the wide scatter of measurements for three crystals and 35% under the one measurement for a fourth, the gaps of 11 monolayers were on average a fifth narrower than tunnelling spectra give on a substrate (which itself narrows them), and the ionisation energies of three dichalcogenides were within 0.15 eV of the usual values on a substrate, so that with the narrow gaps their affinities came out 0.4 to 0.6 eV too large, while wide-gap BN's ionisation energy was 1.5 eV too small. Those tests were all without HSE06."}, "notes": ["X lies along the layer's a, and Y along its b.", "The layer is polar, so its ionisation energies and affinities are for its lower face and then its upper one, by the heights in its structure.", "The layer's other figures leave out spin–orbit coupling.", "The layer was relaxed with about 14 Å of vacuum between its images, keeping its symmetry, and wasn't tested for distortions or unstable vibrations. Its cell is converged to about 0.3% by its stress, with any steps made between relaxations in fixed cells.", "The space group and the ground state are the bulk crystal's, as are the sizes of the errors in the later notes, though their warnings about the method hold for the layer too.", "The remaining notes are on the crystal's structure and ground state.", "The gap in r²SCAN+rVV10 is typically 20 to 30% too narrow, by our tests.", "With spin–orbit coupling a gap in r²SCAN+rVV10 is usually too narrow, so it needn't be nearer the real one than the gap without."], "caution": "Some of these results are doubtful; see the notes after them.", "structure": {"free_layer": {"layer_group_in_its_standard_setting": "pm11", "cell": {"a": 3.952, "b": 6.235, "gamma": 90.0}, "columns": ["element", "x", "y", "height_Å"], "atoms": [["Al", 0.0, 0.179, 0.544], ["Sb", 0.5, 0.6178, -0.454], ["Se", 0.0, 0.3342, -1.588], ["Se", 0.0, 0.8184, 1.179], ["Se", 0.5, 0.3495, 1.588]], "relaxed_in": "r²SCAN+rVV10"}, "bulk_crystal": {"cell": {"a": 3.969, "b": 21.925, "c": 6.336}, "sites": [["Al", "4a", 0, 0.1111, 0], ["Sb", "4a", 0, 0.3423, 0.0627], ["Se", "4a", 0, 0.0859, 0.3596], ["Se", "4a", 0, 0.2091, 0.8424], ["Se", "4a", 0, 0.4365, 0.3355]], "relaxed_in": "r²SCAN+rVV10", "starting_structure": "a calculated one from the Alexandria database"}}, "values": {"exfoliation_energy_meV_per_Å2": 19.7, "exfoliation_energy_meV_per_atom": 99, "exfoliation_energy_from_a_better_stacking_meV_per_Å2": 21.3, "layer_band_gap_eV": 1.86, "layer_gap_is_direct": false, "layer_least_direct_gap_eV": 2.09, "layer_valence_top_at": "a point 0.3 of the way from Γ to X", "layer_conduction_bottom_at": "Γ", "layer_band_gap_hse06_eV": 2.26, "layer_band_gap_with_spin_orbit_eV": 1.75, "layer_ionisation_energy_eV": [5.55, 5.68], "layer_electron_affinity_eV": [3.69, 3.82], "layer_step_in_vacuum_level_eV": 0.12, "layer_magnetic_order": "none", "layer_thickness_between_outermost_nuclei_Å": 3.18, "layer_strain_when_freed_percent": {"least": -1.6, "greatest": -0.4}, "layer_spacing_in_the_crystal_Å": 5.48, "shortest_contact_between_layers_Å": 3.24}, "ground_state": {"method": "r²SCAN+rVV10", "program": "dft", "energy_above_hull_meV_per_atom": 32, "magnetic_order": "none"}, "notes_on_the_results": {"notes": ["By an estimate from runs of rigid layers, the crystal would gain 1.6 meV/Å² by sliding its layers to another stacking.", "Where the edges lie is less sure than the gap, since other valleys may come close.", "In HSE06, by the DFT code, at the same positions and without spin–orbit coupling or a dipole correction, the layer's gap is 2.26 eV, indirect by 0.27 eV. The crystal's gap in HSE06 is 2.01 eV.", "In the DFT code's r²SCAN+rVV10, with no dipole correction, the layer's gap is 1.75 eV with spin–orbit coupling and 1.86 eV without.", "The shortest contact between the crystal's layers is Sb–Se, which may be partly a chemical bond, unlike those in the van der Waals crystals of our tests."]}, "run_times": {"this_property": ["r²SCAN+rVV10 single point, 44 runs: from 9 s (5 atoms, 16 k-points, cell with vacuum) to 27 s (10 atoms, 72 k-points) on 4 vCPUs (AMD EPYC), summing to 14 min.", "r²SCAN+rVV10 single point, 15 runs (10 atoms, 72 k-points): 9 to 16 s each on 16 vCPUs (AMD EPYC), summing to 2.8 min.", "r²SCAN+rVV10 relaxation in a fixed cell, 4 runs (5 atoms, 24 k-points, cell with vacuum): from 11 s (5 steps) to 22 s (6 steps) on 4 vCPUs (AMD EPYC), summing to 65 s.", "r²SCAN+rVV10 single point with band energies, 2 runs (5 atoms, 24 k-points, bands at 69 k-points, cell with vacuum): 13 to 16 s each on 16 vCPUs (AMD EPYC).", "r²SCAN+rVV10 single point with band energies, 2 runs (5 atoms, 24 k-points, bands at 47 k-points, cell with vacuum): 24 to 26 s each on 4 vCPUs (AMD EPYC).", "HSE06 single point with band energies, 2 runs (bands at 3 k-points): 26 s (10 atoms, 36 k-points) and 30 s (5 atoms, 24 k-points) on 16 vCPUs (AMD EPYC).", "r²SCAN+rVV10+SOC single point with band energies, 2 runs (5 atoms, 16 k-points, cell with vacuum): 14 s (bands at 15 k-points) and 14 s (with a search for the band edges over many further k-points) on 16 vCPUs (AMD EPYC).", "Together these used 2.3 vCPU-hours."]}}